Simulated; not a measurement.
{"formula": "SrTi(PO4)2", "space_group": "C2/c", "property": "spin–orbit splittings at the band edges", "method": {"name": "r²SCAN with spin–orbit coupling", "program": "dft", "known_error": "In our tests on 11 semiconductors with no atom heavier than tellurium, r²SCAN's split-off energies were typically 5% under the measured ones (in Carrier and Wei, arXiv:cond-mat/0403409), while its gaps are usually too narrow, and its spin splittings have had only one test against measurement (Sakano et al., arXiv:1205.3005)."}, "notes": ["The bands, and so the gap, were made self-consistent with spin–orbit coupling, with no atom moved.", "The crystal has an inversion, which with time reversal keeps every level twofold, so no band's spins are split.", "Coordinates of k are in the reciprocal axes of the conventional cell.", "The remaining notes are on the crystal's structure and ground state.", "In a wide-gap oxide of Ti, V, Nb, Ta, Mo or W, the gap in r²SCAN is typically 0 to 15% below the measured edge of absorption, by our tests."], "structure": {"cell": {"a": 16.503, "b": 5.185, "c": 8.155, "beta": 116.66}, "sites": [["Sr", "4e", 0, 0.6837, 0.25], ["Ti", "4c", 0.25, 0.25, 0], ["P", "8f", 0.1422, 0.2375, 0.2559], ["O", "8f", 0.0482, 0.2826, 0.1037], ["O", "8f", 0.1455, 0.0227, 0.8525], ["O", "8f", 0.1654, 0.4591, 0.3986], ["O", "8f", 0.2164, 0.2307, 0.1916]], "relaxed_in": "r²SCAN", "starting_structure": "a measured one from the Crystallography Open Database"}, "values": {"r²SCAN_gap_without_the_coupling_eV": 3.23, "r²SCAN_gap_with_the_coupling_eV": 3.23, "valence_top_at": "zone-boundary point k = (1, 0, 0)", "conduction_bottom_at": "Γ", "valence_spin_splitting_meV": 0, "valence_spin_splitting_coefficient_α_eV_Å": 0, "conduction_spin_splitting_meV": 0, "conduction_spin_splitting_coefficient_α_eV_Å": 0}, "measured": ["Measured on SrTi(PO4)2 (phase not stated): optical gap 3.6 eV (UV absorption edge, UV-Vis absorption)."], "ground_state": {"method": "r²SCAN", "program": "dft", "energy_above_hull_meV_per_atom": 0, "magnetic_order": "none"}, "notes_on_the_results": {"notes": ["Without the coupling, neither edge is a threefold level that lies clear of the other bands, so no split-off energy is given."]}, "run_times": {"this_property": ["r²SCAN+SOC single point with band energies (24 atoms, 36 k-points, with a search for the band edges): 5.4 min on 16 vCPUs (AMD EPYC)."]}}